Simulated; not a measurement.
{"formula": "MgNb4S8", "space_group": "P6_3/mmc", "property": "band gap", "method": {"name": "HSE06, without phonons or spin–orbit coupling", "program": "dft", "known_error": "In our tests HSE06 left no gap in two magnets that are measured to have one of about 1 eV or more."}, "notes": ["The calculation keeps the crystal's symmetry, so it could miss a gap that needs orbitals or charges to order, or atoms to pair.", "An atomic sphere holds only a third to three quarters of a 4d or 5d ion's spin."], "caution": "The crystal's structure or ground state is in some doubt; see the notes after the results.", "structure": {"cell": {"a": 6.719, "c": 12.858}, "sites": [["Mg", "2a", 0, 0, 0], ["Nb", "2b", 0, 0, 0.25], ["Nb", "6h", 0.4935, 0.987, 0.25], ["S", "4f", "1/3", "2/3", 0.1265], ["S", "12k", 0.1679, 0.3358, 0.6297]], "relaxed_in": "r²SCAN", "starting_structure": "a guess, made by putting other elements into another crystal's structure, and relaxing or resizing it with learned potentials"}, "values": {"band_gap_eV": 0.0, "sizes_of_the_largest_moments_within_atomic_spheres_μB": {"Nb": 0.16}}, "ground_state": {"method": "r²SCAN", "program": "dft", "energy_above_hull_meV_per_atom": 0, "band_gap_eV": 0.0, "magnetic_order": "ferromagnetic", "kind_of_order_is_decided_in_this_method": false}, "notes_on_the_results": {"notes": ["It isn't counted as a half-metal in HSE06: the minority spin has a gap of 0.36 eV, but the Fermi level lies at or beyond its lower edge.", "The remaining notes are on the crystal's structure and ground state.", "The magnetic order is undecided, since the lowest states are too close to rank with confidence. DFT often gives a metal weak moments that the real one lacks, so this one's may not be real."]}, "run_times": {"this_property": ["HSE06 single point with band energies, 2 runs (26 atoms, 48 k-points, bands at 6 k-points, spin-polarised): 1.9 min each on 32 vCPUs (AMD EPYC).", "PBEsol+U single point, 4 runs (26 atoms, 18 k-points, spin-polarised): 16 to 36 s each on 4 vCPUs (AMD EPYC), summing to 1.8 min.", "PBEsol+U search for the lowest filling of the orbitals (26 atoms, 18 k-points, spin-polarised, light settings): 50 s on 4 vCPUs (AMD EPYC).", "Together these used 2.2 vCPU-hours."]}}